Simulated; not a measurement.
{"material": "amorphous Ta₆₀Zr₃₂Si₈ oxide", "nominal_atomic_percent": {"O": 69.7, "Si": 2.42, "Ta": 18.18, "Zr": 9.7}, "how_its_cells_were_made": "The learned potential PET-MAD-S 1.6 cooled 6 melts of about 99 atoms (starting temperature 4000 to 4500 K) at 87 to 98 K/ps, with its pressure corrected to DFT's, to 45% of their starting temperature, and then to 300 K in a few ps. VASP, in r²SCAN+rVV10 without spin, then relaxed each glass's atoms and volume at 0 K. Springs kept the hot anions from pairing. So fast a quench leaves more disorder than a real glass has, and the composition may really crystallise or unmix.", "cells": 6, "density": {"method": "The volume that VASP's r²SCAN+rVV10 gave after the learned potential's quench.", "known_error": "It was 4% from the measured density (root mean square) in 45 oxide glasses and dense films.", "g_per_cm3": 6.56}, "thermal_conductivity": {"method": "Calculated by the harmonic theory of Allen and Feldman, in r²SCAN+rVV10 without spin, by our plane-wave PAW DFT code. That relaxed each cell's atoms again at its volume, to 0.003 eV/Å, and found its force constants by perturbation theory, at 500 eV and Γ. They were interpolated to 4×4×4 wavevectors, with the long-ranged forces of the Born charges. A mode's diffusivity sums its couplings to the others by the heat flux, and we gave that sum's delta function a Gaussian's standard deviation of 1.1 to 1.2 meV, which is four spacings of the lower half of the modes. The modes have Bose–Einstein statistics, and the structure is frozen at every temperature. Anharmonicity, the long free paths of sound waves, any electrons' heat and a film's interfaces are left out.", "known_error": "It usually reads low, and it failed its check on films. For about 55 bulk oxide glasses at room temperature, it gave a median 0.8 of the measured value, and 0.65 to 1.1 for eight in ten. About a quarter of those were measured as diffusivities, which we multiplied by our own heat capacities. For 19 oxide and nitride films the median was 0.8 too, but that range was 0.5 to 1.6, and it predicted the changes between one laboratory's films no better than assuming none. In–Zn and In–Ga–Zn oxides read 0.45 to 0.75, and no oxide of Hf or Zr could be checked. Other temperatures are nearly unchecked, and the cold values can be much lower still, as Si₃N₄'s was at 100 K.", "numerical_tests": "In tests on three to fourteen oxide cells each, other k-points, a higher cutoff or HSE06 moved the value at 300 K by under 2%. Twice the atoms moved Al₂O₃'s by 2%, and SiO₂'s by −1 ± 8%. VASP's force constants, with our own sum, agreed within 3% in two cells.", "cautions": ["Some of these results are doubtful; see the notes after them."], "at_300_k_w_per_m_k": 0.723, "its_standard_error_over_the_cells": 0.02, "by_cell_at_300_k_w_per_m_k": {"1": 0.724, "2": 0.744, "3": 0.777, "4": 0.618, "5": 0.741, "6": 0.733}, "thermal_diffusivity_at_300_k_mm2_per_s": 0.323, "by_temperature_w_per_m_k": {"100 K": 0.368, "150 K": 0.502, "200 K": 0.599, "250 K": 0.67, "300 K": 0.723, "400 K": 0.792, "500 K": 0.832, "600 K": 0.856}, "notes_on_the_results": {"cautions": ["In cell 2, some interpolated modes away from Γ are imaginary, and are left out."]}}, "minimum_thermal_conductivity": {"method": "Cahill and Pohl's formula, for comparison, with the speeds of sound from Voigt's averages of VASP's r²SCAN+rVV10 elastic constants. For those a learned potential proposed how the ions follow a strain.", "known_error": "For about 75 oxides and nitrides, the value at 300 K was a median 1.0 times the measured one, and 0.7 to 1.6 for eight in ten. Such cells' Young's moduli average about a fifth under the measured ones, so the speeds are probably a tenth low.", "longitudinal_and_transverse_speeds_km_per_s": [4.44, 2.42], "at_300_k_w_per_m_k": 0.83, "at_high_temperature_w_per_m_k": 0.91}, "thermodynamics": {"method": "Our harmonic sums over the same r²SCAN+rVV10 modes of our DFT code, at constant volume.", "known_error": "They weren't checked against measurements. They leave out anharmonicity, expansion, the glass transition and the configurational entropy.", "heat_capacity_j_per_g_k": {"100 K": 0.143, "150 K": 0.213, "200 K": 0.268, "250 K": 0.309, "300 K": 0.341, "400 K": 0.382, "500 K": 0.407, "600 K": 0.423}, "vibrational_entropy_at_300_k_j_per_k_and_mole_of_atoms": 19.6, "zero_point_energy_mev_per_atom": 73.1}, "vibrations": {"method": "Our sums over the same harmonic r²SCAN+rVV10 modes and Allen–Feldman diffusivities of our DFT code, with the cells pooled. A participation ratio is 1 where all atoms share a mode's energy equally.", "known_error": "They weren't checked against measurements. In four cells of various glasses, VASP's wavenumbers agreed within about 5 cm⁻¹ (root mean square). So small a cell describes the lowest band poorly, and overstates a localised mode's participation ratio.", "columns": ["per cent of the modes", "their mean diffusivity in mm²/s", "per cent of the conductivity at 300 K", "their mean participation ratio at Γ", "per cent of the infrared intensity at Γ, by the Born charges of every cell"], "by_wavenumber_per_cm": {"0 to 100": [9.9, 0.53, 21.9, 0.24, 0.8], "100 to 200": [17.1, 0.363, 25.1, 0.36, 4.3], "200 to 300": [16.8, 0.308, 19.3, 0.39, 12.3], "300 to 400": [14.0, 0.279, 13.2, 0.37, 16.1], "400 to 500": [12.1, 0.217, 7.7, 0.28, 15.1], "500 to 600": [8.4, 0.212, 4.4, 0.2, 15.2], "600 to 700": [7.8, 0.254, 4.0, 0.2, 16.8], "700 to 800": [4.7, 0.303, 2.3, 0.21, 8.9], "800 to 900": [4.4, 0.268, 1.5, 0.19, 4.8], "900 to 1000": [3.5, 0.158, 0.5, 0.12, 3.9], "1000 to 1100": [1.2, 0.099, 0.1, 0.06, 1.7], "1100 to 1200": [0.1, 0.031, 0.0, 0.02, 0.1]}}, "dielectric_response": {"method": "Perturbation theory in r²SCAN+rVV10 by our DFT code, on a shifted 2×2×2 mesh, with the ions' part from the harmonic modes at Γ. One soft mode can dominate that part in a cell, so these are medians over every cell.", "known_error": "These weren't themselves checked against measurements. In 356 oxide cells both constants were a median 2% above those of a method in VASP, whose static constant erred by about 25% against measured oxides. That one was 1.6 to 1.8 times too high for five of nine films with much La or Zr, and only 0.4 to 0.6 of the four highest measured constants, those of Nb₂O₅, SrTa₂O₆, LaLuO₃ and a bismuth borate.", "electronic_dielectric_constant": 4.23, "static_dielectric_constant": 19.1, "mean_born_charges_e": {"O": -2.45, "Si": 3.8, "Ta": 6.01, "Zr": 5.34}}, "run_times": ["r²SCAN+rVV10 relaxation, perturbation theory with a field and Allen–Feldman sums in our DFT code, 6 runs (99 atoms): 520 to 692 s each on 16 vCPUs (AMD EPYC)."]}